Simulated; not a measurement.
{"formula": "RuIrO4", "space_group": "I4_1md", "property": "Mössbauer parameters", "of": {"nucleus": "193Ir"}, "method": {"name": "r²SCAN", "program": "dft", "known_error": "These runs use the DFT code's usual PAW data, as the ground state did."}, "notes": ["The hyperfine field rests on the calculated magnetic order, leaves out its orbital and dipolar parts, which can be as large, and isn't given as a value. It has hardly been tested at this nucleus, and may be several times off.", "Spin–orbit coupling is left out, which can move the gradients at and beside Ir. In our tests it moved some heavy elements' by next to nothing, and Bi's in Bi₂Se₃ by over half.", "The gradients are those of the magnetic state, whose order, uneven filling of the orbitals or slight distortion can give a site a gradient or an asymmetry that the structure's symmetry forbids.", "The remaining notes are on the crystal's structure and ground state.", "Without a U, r²SCAN can turn an insulating oxide or halide with moments into a metal.", "The magnetic orders were compared without spin–orbit coupling, which is strong on Ru, and can change which is lowest.", "r²SCAN can give a metal moments that are too large, or that the real one lacks, and can choose the wrong order."], "structure": {"cell": {"a": 6.344, "c": 6.286}, "sites": [["Ru", "4a", 0, 0, 0], ["Ir", "4a", 0, 0, 0.4986], ["O", "8b", 0, 0.1926, 0.7502], ["O", "8b", 0, 0.1926, 0.2484]], "relaxed_in": "r²SCAN", "starting_structure": "a calculated one from the Open Quantum Materials Database"}, "values": {"sites": {"Ir": {"isomer_shift_mm_per_s": -0.81, "quadrupole_splitting_mm_per_s": -3.2, "Vzz_1e21_V_per_m2": -19.3, "asymmetry": 0.67, "Vzz_axis": "along c", "contact_hyperfine_field_T": null}}}, "ground_state": {"method": "r²SCAN", "program": "dft", "energy_above_hull_meV_per_atom": 0, "magnetic_order": "antiferromagnetic"}, "notes_on_the_results": {"notes": ["The parameters are for atoms at rest. Velocities are for the γ ray of 73 keV. The splitting has the sign of eQVzz, for the ground level's tabulated quadrupole moment Q of +751 mb (Stone, IAEA, INDC(NDS)-0833, 2021).", "At Ir the calculation gives a contact hyperfine field of size 11.0 T.", "By Löwdin's projections in the DFT code, Ir's d orbitals hold 7.00 electrons, and dxy + dx²−y² − (dxz + dyz)/2 − dz² is −0.08, with z along the axis of Vzz. These counts move charge from anions to cations, so they compare only between sites with like neighbours, and to about 0.03 electron. A positive imbalance makes Vzz more positive, but uneven p orbitals, which aren't counted, often outweigh it.", "The isomer shift is against Ir metal, from the density at the nucleus by a straight line that is fitted to the measured shifts of 7 sites. So few sites make the known error itself unsure, and five of them are complex ions, which we calculated in salts of our own choice.", "The remaining notes are on the crystal's structure and ground state.", "Spin–orbit coupling takes the ground state's density of states at the Fermi level from 0.23 to 0.28 per eV per atom."]}, "run_times": {"this_property": ["r²SCAN single point with electric field gradients (12 atoms, 1,372 k-points, spin-polarised): 3.0 min on 4 vCPUs (Intel Xeon).", "r²SCAN single point with electric field gradients on a coarser k-mesh as a check (12 atoms, 9×9×9 k-mesh, spin-polarised): 3.4 min on 4 vCPUs (Intel Xeon).", "r²SCAN single point (12 atoms, 9×9×9 k-mesh, spin-polarised): 68 s on 16 vCPUs (AMD EPYC).", "Together these used 44 vCPU-minutes."]}}